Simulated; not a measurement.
{"material": "amorphous Zr₆₁Si₃₉", "nominal_atomic_percent": {"Si": 39.0, "Zr": 61.0}, "how_its_cells_were_made": "The learned potential PET-MAD-S 1.6 cooled 6 melts of about 100 atoms (starting temperature 2300 to 2700 K) at 26 to 30 K/ps, with its pressure corrected to DFT's, to 45% of their starting temperature, and then to 300 K in a few ps. VASP, in r²SCAN at one k-point, without spin, then relaxed each glass's atoms and volume at 0 K. So fast a quench leaves more disorder than a real glass has, and the composition may really crystallise or unmix.", "cell": "Number 3 of 6. One cell's values scatter about the glass's.", "atoms_in_the_cell": {"Si": 39, "Zr": 61}, "structure": {"method": "A learned potential's quench, relaxed in r²SCAN by VASP.", "cubic_cell_side_angstrom": 12.484, "positions_angstrom": {"Si": [[4.88, 1.25, 3.82], [10.73, 1.14, 6.62], [10.76, 9.51, 7.96], [4.16, 2.08, 10.88], [6.4, 11.37, 1.39], [10.88, 11.91, 8.58], [1.0, 8.15, 10.58], [3.15, 1.51, 8.66], [12.41, 7.75, 3.25], [7.82, 11.31, 4.71], [10.51, 5.93, 0.04], [8.86, 7.12, 5.01], [7.3, 3.17, 8.15], [0.35, 0.43, 0.86], [10.23, 12.27, 4.41], [5.64, 11.27, 6.43], [10.82, 6.12, 8.09], [1.92, 11.06, 4.52], [6.35, 5.9, 1.4], [6.72, 5.56, 7.41], [6.98, 5.12, 11.44], [5.08, 7.24, 12.28], [0.35, 2.28, 2.6], [1.94, 5.29, 8.19], [4.05, 10.82, 1.01], [3.52, 8.46, 8.73], [0.73, 8.87, 5.13], [4.12, 5.1, 4.53], [9.55, 2.42, 11.62], [10.5, 11.4, 0.5], [0.52, 3.96, 4.84], [10.54, 8.99, 0.41], [7.44, 12.03, 9.89], [9.47, 5.14, 3.69], [7.85, 3.42, 4.11], [11.46, 2.97, 9.88], [1.69, 5.01, 0.0], [8.02, 8.49, 9.92], [4.4, 7.72, 4.26]], "Zr": [[2.47, 9.06, 2.66], [12.03, 3.81, 7.36], [3.32, 9.39, 6.15], [0.45, 10.5, 9.46], [11.87, 3.4, 0.05], [6.66, 5.97, 4.12], [6.76, 8.91, 5.35], [4.22, 6.48, 6.95], [6.49, 9.73, 11.72], [1.82, 6.36, 4.89], [5.68, 3.37, 5.84], [2.38, 0.08, 2.45], [5.77, 0.9, 8.22], [5.85, 8.59, 2.02], [3.54, 6.15, 1.92], [12.43, 5.58, 10.27], [2.78, 3.0, 3.59], [8.54, 4.16, 1.21], [2.33, 2.55, 0.71], [12.15, 5.05, 2.47], [8.53, 11.17, 7.36], [7.56, 0.95, 2.93], [1.75, 3.27, 10.17], [9.28, 1.54, 8.94], [2.15, 0.18, 11.21], [11.34, 6.21, 5.34], [5.07, 12.03, 11.09], [8.97, 4.51, 6.46], [3.4, 9.28, 11.34], [9.32, 4.79, 10.07], [5.01, 11.02, 3.71], [3.44, 0.39, 5.98], [4.77, 4.04, 9.0], [6.88, 2.45, 10.86], [4.57, 4.36, 12.19], [8.67, 10.35, 2.28], [11.54, 0.51, 11.05], [7.95, 1.33, 5.94], [3.19, 11.22, 8.63], [0.43, 7.37, 0.61], [2.97, 6.34, 10.46], [9.81, 7.47, 2.51], [0.55, 1.02, 8.24], [5.95, 9.9, 8.69], [8.2, 0.23, 12.43], [0.45, 10.27, 12.32], [8.66, 7.66, 7.55], [0.61, 1.2, 5.09], [10.55, 2.79, 4.34], [8.14, 7.41, 12.39], [5.92, 6.98, 9.71], [9.62, 10.51, 10.54], [5.58, 3.61, 2.56], [12.03, 10.56, 2.86], [0.7, 7.82, 7.76], [2.65, 3.34, 6.58], [4.97, 1.16, 1.03], [10.77, 7.88, 10.31], [12.43, 11.07, 6.46], [10.44, 1.16, 1.89], [10.25, 9.39, 5.08]]}}, "density": {"method": "The volume that VASP's r²SCAN gave after the learned potential's quench.", "known_error": "Against 31 measured amorphous metals it was 3% high on average, and its root-mean-square error in a change was 9%.", "g_per_cm3": 5.68}, "resistivity": {"method": "Calculated by the Kubo–Greenwood formula, in r²SCAN without spin, by our plane-wave PAW DFT code, at 500 eV on a shifted 3×3×3 mesh. The formula's delta function is broadened to a half-width of 0.1 eV at 1/e of its height. The conductivity is averaged over the axes. The structure is VASP's relaxed one, with no thermal motion, so the temperature enters only by the Fermi function. Spin–orbit coupling, localisation beyond the cell, and a real sample's impurities, voids and surfaces are left out.", "known_error": "It narrowly missed our bar on 93 measured amorphous metals with under 40% of Mn, Fe and Co. It was about 10% low on average, and the root-mean-square error of the logarithm was 26% (32% among films), against 53% for one constant. By a split made afterwards, the 71 that are based on transition metals give 21% against 28%, with 83% of clearly different pairs in the right order, where our bar is 85%. All ten that measure over 300 µΩ cm came out at 0.4 to 0.7 of that. Only one of the 93 held nitrogen, and none was a boride or phosphide of an early transition metal.", "at_300_k_microohm_cm": 205.0, "at_other_broadenings_microohm_cm": {"0.05 eV": 217.0, "0.2 eV": 202.0, "0.4 eV": 196.0}, "notes_on_the_results": {"cautions": ["The ten checked alloys that were calculated at over 200 µΩ cm came out at 0.5 to 1.4 of their measured values, and mostly too low."]}}, "density_of_states": {"method": "Our sums over the same levels, in r²SCAN without spin, by our plane-wave PAW DFT code, each broadened by exp(−x²/s²) with s = 0.15 eV, and counting both spins.", "known_error": "It wasn't checked against measurements. A measured Sommerfeld coefficient is larger than the bare one, by the electrons' coupling to vibrations and spins.", "at_the_fermi_level_per_ev_and_atom": 0.65}, "run_times": ["r²SCAN ground state and Kubo–Greenwood sums in our DFT code (100 atoms): 204 s on 16 vCPUs (AMD EPYC)."]}